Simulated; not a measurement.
{"formula": "Ba3In2Sn2", "space_group": "C2/m", "property": "relaxed structure and formation energy", "method": {"name": "r²SCAN", "program": "dft", "known_error": "On alloys and other crystals with few anions or none in our tests, it missed measured formation enthalpies by 0.05 eV per atom and volumes by 1.5% on average. Its competing phases and elements may have used any of our builds. Put on one zero, their energies agreed within 0.13 meV per atom in nine of ten, but about one magnetic run in fifty ended in another state."}, "notes": ["A learned potential took the relaxation's first steps, and DFT finished it. No distortion of lower symmetry was looked for, except any that an order of spins or orbitals brings, so the crystal may be unstable against one.", "The values with spin–orbit coupling rest on a further run, with no atom moved. All the others leave it out.", "The hull is built from a list of measured and predicted phases of these elements, in the same method. Most of those were relaxed by a learned potential and then loosely by DFT, which in a few left the potential's cell as it was.", "The states at the Fermi level are averaged over about 0.1 eV.", "A label such as Ba1 counts that element's sites, in the structure's order.", "The formation energy is relative to bcc Ba, tetragonal In and grey Sn.", "r²SCAN puts grey tin, the reference for Sn, about 0.1 eV per atom too far below white tin, the metal (against the real difference in Mehl et al., arXiv:2010.07168). So a metal's formation energy can be about 0.1 eV too high for each Sn atom, as our fit to measured intermetallics also finds, with a wide scatter. That changes its energy above the hull only where elemental Sn is a competing phase."], "values": {"formation_energy_eV_per_atom": -0.695, "energy_above_hull_meV_per_atom": 69, "cohesive_energy_eV_per_atom": 3.19, "band_gap_eV": 0.0, "states_at_fermi_level_per_eV_per_atom": 0.53, "unenhanced_sommerfeld_coefficient_mJ_per_K2_per_mol_of_atoms": 1.24, "density_g_per_cm3": 5.42, "volume_Å3_per_atom": 38.5, "magnetic_order": "none", "formation_energy_with_spin_orbit_eV_per_atom": -0.7, "band_gap_with_spin_orbit_eV": 0.0, "states_at_fermi_level_with_spin_orbit_per_eV_per_atom": 0.52, "dimensions_of_bonding": 3, "is_polar": false, "nearest_neighbours_Å": {"In–Sn": 2.88, "Ba–In": 3.58, "Ba–Sn": 3.58}, "neighbours": {"Ba1": "6 In (2 at 3.76 and 4 at 3.78 Å) and 4 Sn at 3.91 Å", "Ba2": "5 Sn (2 at 3.58, 2 at 3.72 and 1 at 3.78 Å), 3 In (1 at 3.58 and 2 at 3.71 Å) and 3 Ba (1 at 4.18 and 2 at 4.32 Å)", "In": "1 Sn at 2.88 Å, 2 In at 2.94 Å and 6 Ba at 3.58 to 3.78 Å", "Sn": "1 In at 2.88 Å, 1 Sn at 3.10 Å (In–Sn–Sn 108°) and 7 Ba at 3.58 to 3.91 Å"}, "lowest_mixture_of_other_formulas": [{"formula": "BaSn", "space_group": "Cmcm", "share_of_atoms": 0.571, "formation_energy_eV_per_atom": -0.846, "structure_is_from": "the Materials Project"}, {"formula": "BaIn2", "space_group": "Imma", "share_of_atoms": 0.429, "formation_energy_eV_per_atom": -0.655, "structure_is_from": "the Materials Project"}], "energy_above_that_mixture_meV_per_atom": 69}, "structure": {"cell": {"a": 12.906, "b": 5.113, "c": 8.939, "beta": 113.98}, "sites": [["Ba", "2a", 0, 0, 0], ["Ba", "4i", 0.1762, 0, 0.6257], ["In", "4i", 0.3065, 0, 0.0646], ["Sn", "4i", 0.4773, 0, 0.6577]], "relaxed_in": "r²SCAN", "before_relaxation": {"source": "a calculated one from the Alexandria database", "space_group": "C2/m", "cell": {"a": 12.931, "b": 5.199, "c": 8.752, "beta": 112.76}, "sites": [["Ba", "2a", 0, 0, 0], ["Ba", "4i", 0.1753, 0, 0.6205], ["In", "4i", 0.3005, 0, 0.0743], ["Sn", "4i", 0.4758, 0, 0.6599]]}}, "notes_on_the_results": {"notes": ["Another structure of this formula, one built by analogy with a form of Ba₃Al₂Sn₂, in space group Immm, lies 51 meV per atom below the crystal. That structure has a formation energy of −0.746 eV per atom and 38.4 Å³ per atom, and is listed with 7 atoms in its primitive cell. On its own mesh of k-points, that structure's gap is zero in r²SCAN.", "No lower state came from starting with parallel or opposed spins."]}, "run_times": {"relaxation_and_ground_state": ["The learned potential PET-MAD, first guess at the structure, which DFT may not use (7 atoms): 10 s on 4 vCPUs (AMD EPYC).", "r²SCAN single point, 7 runs (7 atoms): from 11 s (120 k-points, light settings) to 64 s (120 k-points, spin-polarised, light settings) on 4 vCPUs (Intel Xeon), summing to 2.9 min.", "r²SCAN single point, 3 runs (14 atoms, spin-polarised, light settings): from 7 s to 11 s (both of those: 60 k-points) on 16 vCPUs, summing to 28 s.", "r²SCAN relaxation, 2 runs (7 atoms): 16 s (392 k-points, 7 steps) and 36 s (180 k-points, 9 steps) on 16 vCPUs.", "r²SCAN single point with band energies (7 atoms, 200 k-points, bands at 239 k-points): 8 s on 16 vCPUs (AMD EPYC).", "r²SCAN single point with density of states (7 atoms, 72 k-points, 576-point k-mesh for the density of states): 8 s on 16 vCPUs (AMD EPYC).", "r²SCAN+SOC single point with density of states (7 atoms, 72 k-points, 576-point k-mesh for the density of states): 26 s on 16 vCPUs (Intel Xeon).", "Together these used 45 vCPU-minutes."]}}